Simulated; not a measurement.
{"formula": "Na2BaCeSe4", "space_group": "P2/m", "property": "refractive index and optical absorption", "method": {"name": "r²SCAN+rVV10 by independent particles, moved to HSE06's gap, without excitons, local fields, phonons or spin–orbit coupling", "program": "dft", "known_error": "In our tests on 54 crystals with direct gaps over 1.2 eV, it missed the refractive index measured below the gap by 3% on average, while Abbe numbers were about a quarter too high, and absorption near the edge was often only half the measured."}, "notes": ["The onsets share the error of HSE06's gap. In our three tests on gaps that end in an empty f level, HSE06 without spin–orbit coupling lay 0 to 1.1 eV above the measured optical gap.", "Coordinates of k are in the reciprocal axes of the conventional cell.", "The remaining notes are on the crystal's structure and ground state.", "r²SCAN leaves the 4f electron of trivalent Ce at the Fermi level, which can make an insulator a metal. A partly filled 4f shell has several states in r²SCAN, and a calculation can end in one that is up to 0.1 eV per atom above the lowest."], "caution": "Some of these results are doubtful; see the notes after them.", "structure": {"cell": {"a": 7.253, "b": 4.373, "c": 7.756, "beta": 110.69}, "sites": [["Na", "1a", 0, 0, 0], ["Na", "1f", 0, 0.5, 0.5], ["Ba", "1e", 0.5, 0.5, 0], ["Ce", "1g", 0.5, 0, 0.5], ["Se", "2m", 0.2571, 0, 0.7139], ["Se", "2n", 0.2615, 0.5, 0.2772]], "relaxed_in": "r²SCAN+rVV10", "starting_structure": "a calculated one from the Alexandria database"}, "values": {"refractive_index_at_long_wavelengths": 2.44, "electronic_permittivity": 5.97, "refractive_index_at_589_nm": 3.01, "refractive_index_at_589_nm_by_polarisation": {"at 46° from a": 2.69, "along b": 2.89, "at 25° from c": 3.4}, "birefringence_at_long_wavelengths": 0.23, "birefringence_at_589_nm": 0.708, "abbe_number": null, "onset_of_direct_absorption_at_1_per_μm_eV": 1.79, "onset_above_band_gap_eV": 0.25, "onset_of_direct_absorption_at_10_per_μm_eV": 2.16, "direct_absorption_at_589_nm_per_μm": 6.7, "efficiency_of_an_ideal_solar_cell_0.5_μm_thick_by_direct_absorption_percent": 23.1}, "ground_state": {"method": "r²SCAN+rVV10", "program": "dft", "energy_above_hull_meV_per_atom": 62, "magnetic_order": "none"}, "notes_on_the_results": {"notes": ["Every transition is moved up by 0.85 eV, which makes the least direct gap 1.68 eV, as in HSE06. The band gap in HSE06 is 1.55 eV, and without phonons nothing is absorbed between the two.", "The transition across r²SCAN+rVV10's least direct gap, at the zone-boundary point k = (0.5, 0, −0.5), is forbidden or nearly so: its Kane energy 2|p|²/m is under 0.01 eV. The first transition at that point whose mean Kane energy is 1 eV or more lies 2.32 eV higher.", "Some polarisation reaches 1 per μm at 1.77 eV, and at 1.88 eV all of them do, a spread of 0.11 eV. The first polarisation lies along b and the last at 47° from a, 90° apart.", "Up to 9 eV, the mean ε₂, smoothed by 0.1 eV, has peaks of 4.7 at 2.5 eV and 6.8 at 7.6 eV.", "Light of 589 nm lies above the direct gap, so the index there is the real part of a complex one, which we haven't tested and which can change fast with the wavelength. The mean index doesn't rise from 656 nm to 486, where it is 2.93 and 2.61, so it has no Abbe number.", "Sunlight (AM1.5G) offers 27.4 mA/cm² above the band gap of 1.55 eV, of which a film 500 nm thick on a mirror, with no reflection at its front, absorbs 20.2 by direct transitions. With only the radiative loss of a perfect absorber with that gap, a film's efficiency would be 23.1%. That is as uncertain as the absorption near the edge.", "The shift exceeds the gap that it corrects, so the strength of the absorption near the edge is uncertain. r²SCAN+rVV10 misplaces the f levels of Ce, so the transitions from or to them are unreliable.", "Spin–orbit coupling, which is left out, narrows the least direct gap by 0.10 eV, and may move the onsets by as much.", "The remaining notes are on the crystal's structure and ground state.", "At its size, the gap in r²SCAN+rVV10 is typically 20 to 40% too narrow, by our tests, and can be under half the real one.", "Its Ce comes out tetravalent, with no moment, which is doubtful in a compound without N, O, F or Cl: in our tests Ce was trivalent in all 30 such compounds that had a gap and a measured structure, though most of their formulas ask for that. So the real crystal, if it exists, may have moments on Ce, and then a narrower gap or none, whatever the method's usual error."]}, "run_times": {"this_property": ["HSE06 single point with band energies (8 atoms, 72 k-points, bands at 5 k-points): 2.8 min on 16 vCPUs (AMD EPYC).", "r²SCAN+rVV10 single point with independent-particle optics (8 atoms, 140 k-points, 70-point k-mesh for the optics, 111 bands, k·p interpolation between the k-points): 72 s on 4 vCPUs (Intel Xeon).", "r²SCAN+rVV10 single point with independent-particle optics (8 atoms, 140 k-points, 1 k-point for the optics, 31 empty bands): 64 s on 4 vCPUs (Intel Xeon).", "Together these used 54 vCPU-minutes."]}}